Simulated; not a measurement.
{"formula": "CaCu3O4", "space_group": "Cmmm", "property": "altermagnetism and spin splitting", "method": {"name": "r²SCAN+U (U = 3 eV on Cu)", "program": "dft", "known_error": "Its classing of a given order agreed with a second analysis for all 137 antiferromagnets in our tests, so it is as sure as the calculated order and structure."}, "notes": ["These values belong to the calculated collinear order, which may well not be the real one, and another order would have others.", "In the calculated order, spins are opposed in all of the Cu1–Cu2 pairs at 2.71 Å and in none of the Cu2–Cu2 pairs at 2.72 Å. An element's sites are numbered as they come in the structure. The real crystal's pattern can be another.", "The remaining notes are on the crystal's structure and ground state.", "A non-collinear magnetic order, of which none was calculated, may be lower.", "In our tests on ten oxides and oxychlorides of divalent Cu, the gap in r²SCAN with a U missed measured ones by 0.4 eV on average, and was from 1.0 too narrow to 0.4 too wide.", "r²SCAN+U can choose the wrong magnetic order, or give one to a crystal that really has none."], "caution": "The crystal's structure or ground state is in some doubt; see the notes after the results.", "structure": {"cell": {"a": 5.436, "b": 10.862, "c": 3.262}, "sites": [["Ca", "2a", 0, 0, 0], ["Cu", "2c", 0.5, 0, 0.5], ["Cu", "4j", 0, 0.2509, 0.5], ["O", "8q", 0.2467, 0.1236, 0.5]], "relaxed_in": "r²SCAN+U (U = 3 eV on Cu)", "starting_structure": "a calculated one from the Alexandria database"}, "values": {"is_altermagnet": false, "largest_spin_moment_within_a_sphere_μB": 0.63}, "ground_state": {"method": "r²SCAN+U", "program": "dft", "energy_above_hull_meV_per_atom": 60, "magnetic_order": "antiferromagnetic"}, "notes_on_the_results": {"notes": ["It isn't an altermagnet, since a translation takes one spin's atoms to the other's, which makes the two spins' bands the same at every k-point. None of the orders that were searched is one.", "The remaining notes are on the crystal's structure and ground state.", "The crystal lies 60 meV per atom above another structure of this formula, one from the Materials Project in space group Pm-3n."]}}